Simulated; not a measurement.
{"formula": "HfNiZn2", "space_group": "Cmcm", "property": "plasma frequency and Fermi velocity", "method": {"name": "r²SCAN", "program": "The DFT code and BoltzTraP2 26.3.1", "known_error": "In our tests on 28 metals, its plasma frequencies missed the measured ones by 13% in the median and were mostly too high, most of all in the magnets Fe and FeSn, at 1.7 and 2.6 times the measured."}, "notes": ["BoltzTraP2 interpolated the bands from 330 irreducible k-points. The sums over the Fermi surface are at 300 K, without spin–orbit coupling. The plasma frequency is Drude's, unscreened. All electrons are taken to have one mean free path λ, which isn't calculated. Correlations that make electrons heavier are left out."], "structure": {"cell": {"a": 3.106, "b": 19.103, "c": 4.04}, "sites": [["Hf", "4c", 0, 0.1104, 0.25], ["Ni", "4c", 0, 0.3426, 0.25], ["Zn", "4c", 0, 0.4676, 0.25], ["Zn", "4c", 0, 0.7403, 0.25]], "relaxed_in": "r²SCAN", "starting_structure": "a calculated one from the Alexandria database"}, "values": {"plasma_frequency_eV": 4.45, "rms_fermi_velocity_1e5_m_per_s": 5.36, "resistivity_times_mean_free_path_1e-16_ohm_m2": 13.9, "lowest_plasma_frequency_eV": 1.9, "highest_plasma_frequency_eV": 5.48, "resistivity_times_mean_free_path_along_best_axis_1e-16_ohm_m2": 9.68, "resistivity_times_mean_free_path_along_worst_axis_1e-16_ohm_m2": 64.0}, "ground_state": {"method": "r²SCAN", "program": "dft", "energy_above_hull_meV_per_atom": 64, "magnetic_order": "none"}, "notes_on_the_results": {"notes": ["The plasma frequency is 5.48 eV along a, 5.07 along c and 1.90 along b, with a root mean square of 4.45. On their own k-mesh, these sums have 0.39 states per eV and atom at the Fermi level.", "The resistivity times λ is 9.68 × 10⁻¹⁶ Ω m² along a, 10.4 along c and 64.0 along b, with a harmonic mean of 13.9."]}, "run_times": {"this_property": ["r²SCAN single point with band energies (8 atoms, 450 k-points, bands at 128 k-points): 51 s on 4 vCPUs (Intel Xeon).", "r²SCAN single point with band energies, 2 runs (8 atoms, 450 k-points): 11 s (bands at 330 k-points) and 15 s (bands at 320 k-points) on 16 vCPUs (Intel Xeon).", "BoltzTraP2, band interpolation and Boltzmann transport, 2 runs (8 atoms, 8 bands): 5 s (128 irreducible k-points) and 8 s (330 irreducible k-points) on 4 vCPUs (AMD EPYC).", "Together these used 11 vCPU-minutes."]}}